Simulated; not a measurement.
{"material": "amorphous SiO₂/largely crystalline HfO₂ with an oxide layer of 75% Ac and 25% Eu", "family": "dipole layers between amorphous silica and largely crystalline hafnia", "design": {"dopant": "Eu", "codopant": "Ac", "share": 75}, "added_cations_1e14_per_cm2": {"Ac": 5.44, "Eu": 1.81}, "method": "Learned potentials made this structure. NEP89 quenched the two films, and PET-MAD relaxed them, and then, with every mass set to 25 u, melted the middle of the stack at 5000 K, held it at 3200 K for 4.5 ps, cooled it to 1400 K in 9 ps and then to 100 K, and relaxed it. r²SCAN in VASP at 420 eV (PAW, Γ point, dipole correction) then relaxed it for up to 12 steps, towards 0.12 eV/Å. Atoms tagged 0 stayed where the potentials put them, and those tagged 2 moved as one body. A threshold shift is the vacuum step of a blank, which is the same stack with a layer of HfO₂, less this stack's. The learned potential is poor for open 4f shells, so it melted Y in place of Eu, and only the DFT relaxation tells the two apart. There Eu is trivalent, with its 4f electrons held in the core, so their levels are left out of the gap. Our DFT code has no PAW file of Eu, Gd or Yb with 4f in the core, so VASP calculated these cells. The undoped ones are our DFT code's.", "check_against_measurements": "This method missed its check: for six elements, differences between mean shifts were 0.32 V off, where 0.25 was allowed and predicting no change gives 0.44. That supports a large change's direction, and not its size. The other quantities are unchecked. No measured shift was compared for Ac. No measured shift was compared for Eu.", "limits": "There is no silicon channel, gate metal or fixed charge, and the layer was put at the interface by hand. The potentials have no explicit long-range electrostatics. PET-MAD's energies favour large dipoles more than r²SCAN's do, so it probably exaggerates differences between layers. The slab's free faces can set its gap. The melt's height is fixed by an assumed volume for each oxide, which the added thickness mostly repeats.", "note": "This is one small glass. Its step scatters from glass to glass by 0.6 to 1.2 V, depending on the layer, so only the mean of many is a prediction. A state's shares are of its weight inside VASP's PAW spheres, and another division would give other shares.", "zero_of_the_shifts": "The blank only adds HfO₂ to HfO₂, which should shift nothing, yet its vacuum step lies 0.26 ± 0.05 V from that of the stack with no layer, for an unknown cause. So the zero of these shifts is unsure by about that much, and those from the blank were mostly more negative than the measured ones.", "threshold_shift_of_all_cells_V": {"mean": -0.591, "standard_error": 0.068, "cells": 127, "mean_from_the_stack_with_no_layer": -0.326}, "r2SCAN": {"vacuum_step_hafnia_less_silica_eV": 0.236, "slab_gap_eV": 3.655, "highest_filled_state_shares": {"O": 0.95, "Si": 0.0, "Hf": 0.05, "Ac": 0.0, "Eu": 0.0}, "lowest_empty_state_shares": {"O": 0.49, "Si": 0.35, "Hf": 0.02, "Ac": 0.08, "Eu": 0.05}, "threshold_shift_V": -2.058, "largest_force_left_eV_per_angstrom": 0.172, "dopants": {"Ac": {"effective_coordination_number": 5.33, "oxygen_bond_angstrom": 2.509, "share_of_its_oxygens_on_Si": 0.34, "share_of_its_oxygens_on_Hf": 0.66}, "Eu": {"effective_coordination_number": 5.22, "oxygen_bond_angstrom": 2.273, "share_of_its_oxygens_on_Si": 0.2, "share_of_its_oxygens_on_Hf": 0.8}}, "Si_O_Si_bridges": 43, "oxygens_on_one_Si": 10, "O_O_bonds": 0}, "structure_from_the_learned_potentials": {"cell_angstrom": [10.5, 10.5, 30.0], "elements": "O O Si O O O O O O Si Si Si Si O O Si O Si O O O Si Si O O Si O O Si O O O O Si O Si Si O O Si O O O O O O O O Si O O O Si O O O O Si Si Si Si O Si Si O O O O O Si O O Hf O O Hf O Hf Hf O O O Hf Hf O O Hf O Hf O Hf O O O Hf O Hf O O O O O Hf O O O O O O O O O O O O O O O O Hf O O Hf Hf O O O Hf O O Hf Hf O O O Hf O O Hf Hf O Hf Hf Hf Ac O Eu O Eu Ac O O O O O Ac O O O O Ac O Ac Ac", "tags": "11001001010010001110111011101010100111100110100101100101011000010011101021212121212121112222221211111221222211121111211111121122221122221221212211111111111111111111", "positions_angstrom": [[10.332, 10.403, 15.562], [0.051, 9.07, 12.745], [0.344, 5.976, 6.333], [9.718, 9.804, 5.522], [2.888, 8.426, 12.294], [4.152, 6.838, 8.02], [7.251, 0.693, 5.406], [3.358, 6.19, 11.341], [0.529, 8.757, 7.64], [7.338, 1.324, 10.736], [0.458, 9.596, 9.012], [3.5, 6.407, 6.593], [2.081, 7.002, 11.94], [6.832, 5.11, 6.883], [0.654, 3.058, 8.065], [5.507, 4.121, 6.751], [6.946, 10.5, 9.877], [10.034, 8.233, 11.444], [7.43, 5.18, 9.251], [6.113, 8.684, 8.026], [3.438, 0.259, 11.029], [6.224, 4.019, 9.459], [3.623, 4.647, 10.947], [4.323, 5.068, 6.136], [8.718, 7.439, 11.948], [3.952, 3.018, 13.738], [2.583, 1.95, 9.495], [5.189, 3.599, 8.26], [1.498, 3.144, 9.415], [5.562, 2.706, 5.879], [4.55, 8.464, 10.095], [8.28, 10.356, 7.609], [8.919, 1.391, 11.009], [6.818, 10.139, 8.292], [4.544, 0.043, 5.49], [3.984, 9.302, 11.374], [6.701, 4.313, 14.972], [6.531, 1.319, 12.122], [9.801, 9.046, 10.053], [5.759, 1.071, 6.043], [3.595, 9.379, 7.64], [2.541, 4.372, 9.783], [1.682, 6.24, 13.313], [9.48, 6.137, 7.263], [2.596, 3.042, 14.628], [8.721, 3.647, 7.613], [3.735, 7.748, 5.631], [1.887, 9.399, 9.802], [0.486, 8.895, 6.006], [0.398, 3.204, 10.649], [0.754, 7.154, 11.065], [1.92, 6.02, 6.811], [4.563, 8.34, 8.444], [10.365, 2.22, 13.103], [1.916, 9.595, 5.561], [5.242, 4.707, 10.585], [0.292, 7.362, 5.437], [5.623, 0.517, 13.192], [2.058, 0.529, 10.068], [8.717, 0.44, 6.138], [3.476, 9.358, 6.012], [0.119, 4.393, 5.854], [10.071, 3.192, 6.848], [10.338, 1.938, 11.519], [9.642, 1.796, 6.136], [0.574, 0.648, 8.636], [4.242, 1.431, 13.432], [5.182, 3.699, 14.573], [6.919, 2.695, 9.998], [8.234, 5.179, 7.75], [1.018, 0.819, 11.353], [5.866, 0.78, 7.639], [6.587, 5.934, 23.067], [9.072, 1.586, 17.877], [4.838, 7.047, 22.776], [6.219, 7.471, 15.77], [6.586, 4.561, 24.54], [4.87, 5.031, 20.252], [1.34, 3.27, 24.168], [6.645, 0.736, 20.889], [3.089, 4.561, 24.538], [10.24, 3.312, 20.441], [8.339, 8.52, 24.163], [1.243, 4.849, 20.468], [1.341, 9.775, 22.581], [4.817, 9.755, 19.479], [8.383, 1.112, 19.8], [7.775, 3.132, 19.32], [3.087, 5.934, 23.065], [3.088, 9.811, 24.539], [10.088, 0.687, 23.063], [10.088, 4.563, 24.54], [3.089, 2.12, 24.594], [6.589, 7.37, 24.592], [1.181, 1.594, 20.259], [1.34, 4.525, 22.584], [3.311, 6.672, 18.149], [10.039, 5.894, 20.953], [9.874, 6.064, 15.351], [4.502, 1.346, 18.11], [1.207, 0.8, 18.456], [8.337, 4.525, 22.585], [8.339, 3.27, 24.167], [4.914, 6.978, 19.341], [10.088, 2.122, 24.592], [3.088, 7.37, 24.59], [4.838, 1.799, 22.777], [10.088, 7.373, 24.591], [2.067, 5.867, 16.364], [9.992, 0.662, 20.875], [9.077, 5.274, 18.43], [8.337, 9.775, 22.579], [7.931, 9.931, 18.926], [2.106, 3.248, 19.566], [5.175, 3.134, 20.152], [2.971, 0.947, 20.933], [8.338, 7.05, 22.776], [7.625, 3.197, 15.781], [6.775, 5.714, 20.838], [8.748, 3.468, 17.458], [6.034, 9.202, 16.939], [10.421, 8.088, 17.119], [0.136, 6.103, 17.251], [6.588, 0.684, 23.067], [3.58, 3.739, 12.302], [3.076, 5.632, 20.956], [10.088, 9.813, 24.533], [1.34, 8.52, 24.164], [4.838, 9.772, 22.582], [1.34, 1.802, 22.776], [8.55, 4.629, 20.449], [1.159, 9.77, 17.077], [4.839, 4.523, 22.582], [6.589, 2.12, 24.593], [6.589, 9.811, 24.538], [4.839, 8.518, 24.166], [4.296, 7.474, 16.566], [8.338, 1.801, 22.776], [3.088, 0.684, 23.068], [4.257, 9.869, 17.57], [1.338, 7.05, 22.775], [4.79, 1.241, 20.157], [10.087, 5.935, 23.068], [4.839, 3.269, 24.165], [6.559, 8.52, 20.343], [5.179, 9.589, 12.459], [3.071, 7.116, 14.833], [0.102, 3.821, 16.711], [9.982, 8.14, 14.726], [0.378, 4.278, 14.254], [6.571, 5.523, 16.057], [2.606, 8.715, 18.071], [2.802, 0.284, 16.281], [1.417, 6.071, 18.858], [5.265, 7.181, 14.056], [7.908, 0.099, 16.304], [6.326, 0.328, 14.57], [7.88, 8.366, 15.138], [7.342, 4.852, 13.585], [1.718, 8.694, 15.104], [2.796, 2.912, 17.294], [4.016, 4.787, 18.322], [1.648, 0.267, 13.832], [6.623, 6.571, 12.177]]}, "structure_after_r2SCAN": {"cell_angstrom": [10.5, 10.5, 30.0], "elements": "O O Si O O O O O O Si Si Si Si O O Si O Si O O O Si Si O O Si O O Si O O O O Si O Si Si O O Si O O O O O O O O Si O O O Si O O O O Si Si Si Si O Si Si O O O O O Si O O Hf O O Hf O Hf Hf O O O Hf Hf O O Hf O Hf O Hf O O O Hf O Hf O O O O O Hf O O O O O O O O O O O O O O O O Hf O O Hf Hf O O O Hf O O Hf Hf O O O Hf O O Hf Hf O Hf Hf Hf Ac O Eu O Eu Ac O O O O O Ac O O O O Ac O Ac Ac", "tags": "11001001010010001110111011101010100111100110100101100101011000010011101021212121212121112222221211111221222211121111211111121122221122221221212211111111111111111111", "positions_angstrom": [[10.297, 10.325, 15.545], [0.089, 9.052, 12.662], [0.344, 5.976, 6.333], [9.718, 9.804, 5.522], [2.862, 8.417, 12.254], [4.152, 6.838, 8.02], [7.251, 0.693, 5.406], [3.306, 6.154, 11.41], [0.529, 8.757, 7.64], [7.342, 1.332, 10.733], [0.458, 9.596, 9.012], [3.5, 6.407, 6.593], [2.011, 7.013, 11.913], [6.832, 5.11, 6.883], [0.654, 3.058, 8.065], [5.507, 4.121, 6.751], [6.934, 10.513, 9.865], [10.047, 8.212, 11.385], [7.429, 5.183, 9.236], [6.113, 8.684, 8.026], [3.478, 0.239, 10.974], [6.217, 4.03, 9.47], [3.612, 4.638, 10.955], [4.323, 5.068, 6.136], [8.771, 7.387, 11.916], [3.929, 2.967, 13.718], [2.591, 1.945, 9.469], [5.189, 3.599, 8.26], [1.501, 3.138, 9.419], [5.562, 2.706, 5.879], [4.545, 8.426, 10.086], [8.28, 10.356, 7.609], [8.929, 1.369, 10.966], [6.818, 10.139, 8.292], [4.544, 0.043, 5.49], [3.982, 9.277, 11.365], [6.675, 4.256, 14.968], [6.539, 1.301, 12.114], [9.776, 9.052, 10.01], [5.759, 1.071, 6.043], [3.595, 9.379, 7.64], [2.537, 4.374, 9.775], [1.457, 6.286, 13.255], [9.48, 6.137, 7.263], [2.556, 2.996, 14.577], [8.721, 3.647, 7.613], [3.735, 7.748, 5.631], [1.901, 9.397, 9.764], [0.486, 8.895, 6.006], [0.398, 3.18, 10.645], [0.775, 7.171, 10.912], [1.92, 6.02, 6.811], [4.563, 8.34, 8.444], [10.353, 2.16, 13.09], [1.916, 9.595, 5.561], [5.226, 4.745, 10.57], [0.292, 7.362, 5.437], [5.62, 0.489, 13.17], [2.084, 0.521, 10.059], [8.717, 0.44, 6.138], [3.476, 9.358, 6.012], [0.119, 4.393, 5.854], [10.071, 3.192, 6.848], [10.345, 1.898, 11.51], [9.642, 1.796, 6.136], [0.574, 0.648, 8.636], [4.227, 1.388, 13.384], [5.151, 3.641, 14.561], [6.919, 2.713, 10.008], [8.234, 5.179, 7.75], [1.048, 0.808, 11.334], [5.866, 0.78, 7.639], [6.498, 5.893, 23.035], [9.006, 1.553, 17.902], [4.749, 7.007, 22.744], [6.149, 7.397, 15.804], [6.497, 4.52, 24.507], [4.78, 4.989, 20.256], [1.25, 3.23, 24.135], [6.551, 0.718, 20.879], [3.0, 4.521, 24.506], [10.13, 3.269, 20.411], [8.249, 8.48, 24.131], [1.154, 4.782, 20.453], [1.252, 9.735, 22.549], [4.716, 9.748, 19.459], [8.297, 1.088, 19.792], [7.68, 3.09, 19.328], [2.998, 5.893, 23.033], [2.998, 9.77, 24.507], [9.999, 0.647, 23.031], [9.999, 4.523, 24.508], [2.999, 2.08, 24.562], [6.499, 7.33, 24.56], [1.101, 1.523, 20.235], [1.25, 4.484, 22.552], [3.219, 6.625, 18.187], [9.962, 5.826, 20.95], [9.75, 5.99, 15.399], [4.433, 1.33, 18.103], [1.141, 0.686, 18.472], [8.247, 4.485, 22.552], [8.249, 3.229, 24.135], [4.772, 6.945, 19.401], [9.999, 2.082, 24.559], [2.998, 7.329, 24.558], [4.749, 1.758, 22.745], [9.999, 7.332, 24.559], [1.941, 5.765, 16.375], [9.901, 0.636, 20.868], [8.97, 5.241, 18.433], [8.247, 9.734, 22.547], [7.821, 9.918, 18.923], [1.992, 3.182, 19.554], [5.08, 3.1, 20.118], [2.891, 0.913, 20.92], [8.248, 7.009, 22.744], [7.606, 3.145, 15.772], [6.686, 5.673, 20.829], [8.668, 3.422, 17.477], [5.891, 9.165, 16.88], [10.369, 8.025, 17.113], [0.04, 6.043, 17.271], [6.498, 0.644, 23.035], [3.593, 3.699, 12.275], [2.973, 5.566, 20.948], [9.998, 9.773, 24.501], [1.25, 8.48, 24.131], [4.748, 9.731, 22.55], [1.25, 1.761, 22.744], [8.46, 4.594, 20.427], [1.099, 9.696, 17.055], [4.75, 4.482, 22.55], [6.5, 2.08, 24.561], [6.5, 9.771, 24.506], [4.749, 8.477, 24.134], [4.259, 7.251, 16.601], [8.249, 1.76, 22.744], [2.998, 0.644, 23.036], [4.175, 9.878, 17.567], [1.248, 7.01, 22.743], [4.705, 1.217, 20.144], [9.998, 5.895, 23.036], [4.75, 3.229, 24.133], [6.435, 8.504, 20.385], [5.195, 9.556, 12.424], [3.02, 6.962, 14.818], [0.016, 3.775, 16.762], [9.95, 8.047, 14.648], [0.273, 4.225, 14.3], [6.522, 5.447, 16.069], [2.573, 8.664, 18.009], [2.716, 0.278, 16.276], [1.317, 6.022, 18.87], [5.234, 7.139, 14.083], [7.871, 0.012, 16.316], [6.312, 0.299, 14.549], [7.807, 8.255, 15.133], [7.304, 4.8, 13.576], [1.718, 8.63, 15.125], [2.73, 2.902, 17.274], [3.929, 4.757, 18.348], [1.638, 0.239, 13.861], [6.61, 6.614, 12.23]]}, "run_times": ["melt and quench of 2 cells with the learned potential PET-MAD, 64 runs (164 atoms): 3,180 to 7,196 s each on 4 vCPUs (AMD EPYC).", "r²SCAN relaxation in VASP, 128 runs (164 atoms): 1,221 to 12,076 s each on 16 vCPUs (AMD EPYC, Intel Xeon).", "HSE06 single point in VASP, 4 runs (164 atoms): 1,514 to 2,201 s each on 16 vCPUs (AMD EPYC)."]}